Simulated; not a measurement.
{"formula": "Ga2SnGeS6", "space_group": "Fdd2", "property": "relaxed structure and ground state", "method": {"name": "MS2", "program": "VASP 6.6.1", "in_general": "The crystal is relaxed with density functional theory in VASP, a plane-wave PAW code, using MS2, a meta-GGA functional, with spin. DFT starts from a learned potential's guess (PET-MAD or PET-OMat) where that lies near the starting structure, and from the starting structure too where the guess goes far. A few collinear magnetic orders are tried wherever a moment survives, and the relaxation keeps the starting symmetry unless such an order lowers it. All this is at 0 K, for perfectly ordered crystals, without zero-point energy, spin–orbit coupling, a Hubbard U or long-range dispersion forces. VASP gives the energies, forces and stresses, and our own optimiser moves the atoms and the cell, with the stress corrected for the finite cutoff. In our tests, runs on one structure settled in states up to 0.17 eV per atom apart, and volumes were up to 8% too small."}, "values": {"volume_Å3_per_atom": 24.3, "density_g_per_cm3": 3.57, "formation_energy_eV_per_atom": -0.56, "band_gap_eV": 1.63, "least_direct_gap_eV": 1.7, "magnetic_order": "none"}, "structure": {"cell": {"a": 7.235, "b": 45.155, "c": 11.901}, "sites": [["Ga", "16b", 0.0108, 0.1844, 0], ["Ga", "16b", 0.0283, 0.1334, 0.225], ["Sn", "16b", 0.041, 0.3271, 0.0969], ["Ge", "8a", 0, 0, 0.3115], ["Ge", "8a", 0, 0, 0.8002], ["S", "16b", -0.0012, 0.0403, 0.2071], ["S", "16b", 0.0102, 0.3706, 0.9152], ["S", "16b", -0.002, 0.1443, 0.8912], ["S", "16b", 0.0077, 0.2549, 0.1711], ["S", "16b", 0.0144, 0.039, 0.6866], ["S", "16b", 0.0931, 0.181, 0.1825]], "relaxed_in": "MS2", "starting_structure": "a calculated one from the Materials Project", "before_relaxation": {"space_group": "Fdd2", "cell": {"a": 7.259, "b": 45.747, "c": 12.06}, "sites": [["Ga", "16b", 0.0099, 0.183, 0], ["Ga", "16b", 0.0344, 0.1339, 0.2278], ["Sn", "16b", 0.0325, 0.3236, 0.0823], ["Ge", "8a", 0, 0, 0.3041], ["Ge", "8a", 0, 0, 0.7956], ["S", "16b", 0.0023, 0.0402, 0.2004], ["S", "16b", 0.0024, 0.3684, 0.9187], ["S", "16b", 0.0046, 0.1435, 0.8942], ["S", "16b", 0.0065, 0.2548, 0.1655], ["S", "16b", 0.0135, 0.0392, 0.6837], ["S", "16b", 0.0911, 0.1813, 0.1804]]}}, "notes_on_the_results": {"notes": ["Relaxed Ga₂SnGeS₆: space group Fdd2, 40 atoms in the primitive cell, 24.30 Å³ per atom, 3.57 g/cm³", "Neighbours: Ga1 and Ga2 have 4 S at 2.23 to 2.32 Å [GaS₄ tetrahedron, angles 98 to 121°]. Sn has 7 S at 2.86 to 3.44 Å [1 more S at 3.74 Å]. Ge1 and Ge2 have 4 S at 2.20 to 2.29 Å [GeS₄ tetrahedron, angles 102 to 120°]. S1 and S5 have 1 Ge at 2.20 to 2.22 Å, 1 Ga at 2.27 to 2.32 Å (Ge–S–Ga 100 to 107°) and 1 Sn at 2.93 to 3.15 Å. S2 has 2 Ga at 2.28 and 2.29 Å (103° apart) and 2 Sn at 2.93 and 3.22 Å. S3 has 2 Ga at 2.23 and 2.25 Å (103° apart). S4 has 2 Ge at 2.28 and 2.29 Å (105° apart) and 1 Sn at 3.39 Å. S6 has 2 Ga at 2.26 Å (103° apart) and 1 Sn at 2.86 Å. The shortest Ga–Sn distance is 3.48 Å, Ga–Ge 3.48 Å, Ga–Ga 3.51 Å, Ge–Ge 3.62 Å and Sn–Ge 3.84 Å.", "DFT ends in this structure both from the starting structure and from a learned potential's guess.", "Formation energy: −0.560 eV per atom, from α-Ga (space group Cmce), white Sn (space group I4_1/amd; MS2 puts this form 101 meV per atom lower than grey Sn), Ge (space group Fd-3m) and orthorhombic S₈ (space group Fddd).", "Magnetism: no moments survive from a start with parallel spins.", "Band gap (MS2): 1.63 eV, indirect, from a point near k = (0.29, 0, 0) to Γ. At their nearest, the two edges' k-points lie 0.25 Å⁻¹ apart. The least direct gap is 1.70 eV, at Γ. Here k is in the reciprocal axes of the conventional cell."]}, "run_times": {"this_calculation": ["The learned potential PET-MAD, first guess at the structure, which DFT may not use (40 atoms): 12 s on 4 vCPUs (Intel Xeon).", "VASP, MS2 single point, 3 runs (40 atoms): from 16 min (25 k-points) to 77 min (9 k-points, spin-polarised, light settings) on 16 vCPUs, summing to 1.9 h.", "The learned potential PET-OMat, finite-difference Hessian to precondition DFT's relaxation, 2 runs (40 atoms): 15 to 16 s each on 4 vCPUs (AMD EPYC).", "VASP, MS2 relaxation, 2 runs (40 atoms, 9 k-points): 32 min (4 steps) and 65 min (6 steps) on 16 vCPUs.", "VASP, MS2 single point with band energies (40 atoms, 15 k-points, bands at 60 k-points): 83 min on 16 vCPUs (Intel Xeon).", "Together these used 78 vCPU-hours."]}}